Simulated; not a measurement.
{"what": "The passage of one Cr atom through monolayer 1H-NbS₂ with two S vacancies, one in each face and as close as they can be.", "series": ["Metals through monolayer 1H-NbS₂ with two S vacancies, one in each face and as close as they can be (the metal changes)", "Cr through openings in monolayer 1H-NbS₂ (the opening changes)", "Cr through sheets with two chalcogen vacancies, one in each face and as close as they can be (the sheet changes)"], "method": "Plane-wave PAW DFT in our DFT code, with a smooth cutoff about 480 eV, Gaussian smearing of 0.1 eV, a dipole correction and a search for lower electronic states at each minimum and top. Structures, and every value that names no other method, are from rev-vdW-DF2 on a shifted 2×2 k-mesh, at its own lattice constant. The values of r²SCAN+rVV10, RPBE are single points at those structures, and not their own minima or saddles. RPBE has no dispersion. In our tests r²SCAN+rVV10 made cells of this sheet magnetic with no guest, which is probably false and makes that method's values noisy. Each value under energies includes the change that rev-vdW-DF2 gave on a shifted 4×4 k-mesh. The periodic cell is neutral, with one guest, and the sheet free-standing, with no substrate, metal film or field. Energies are static, with no zero-point or thermal terms, and with collinear spin and no spin–orbit coupling.", "search": "The learned potential PET-MAD-S 1.6 proposed the structures: it dropped the atom on up to ten spots of each face (or of one, where they're alike) and put it at 16 random places in the sheet, all within 2.5 Å of the defect's middle, and relaxed 14 ways through, of which 3 had their minima relaxed in DFT. The minima and tops given here were then relaxed in rev-vdW-DF2, with every atom free and the cell fixed, the tops by a climbing elastic band. The atom was also dropped into the widest channel, and straight over the potential's best landing, in rev-vdW-DF2 itself. The path is the lowest over all those hops, which may be joined through copies by symmetry. Hops that looked far lower than the highest weren't climbed. No path was tried on which the atom stays behind in place of one of the sheet's, so a lower route may exist. The landings and the path were chosen on the coarser k-mesh. In choosing the deepest minimum, two more within 0.15 eV of the lowest were also compared on the finer one.", "lab_check": "The barriers are unchecked, as we found no measured one for a metal's passage through a known opening. Against related measurements, mostly on supported sheets or bulk crystals, r²SCAN+rVV10 missed two of our marks. Taking a top under the free atom's energy plus 0.3 eV as passable, it gave 4 of 5 reported outcomes (3 of them inferred with DFT's help), but not the only one that was blocked, Au at bilayer silica. For K on graphene it gave a binding 46% (0.46 eV) stronger, and a height just over 7% lower, than those on graphite, against marks of 25% and 7%. It met our marks on 6 bond lengths in graphene's holes (1.2% off on average; 4 are EXAFS fits of N-doped carbon powders) and on adatoms' sites and magnetism (5 of 6 right, but not Co's site).", "known_errors": "The search can miss a lower path or minimum. A second one, with other random starts and twice the effort, moved 5 of 58 random cases' barriers by over 0.1 eV: one down by 0.4 eV (53%), and four up by 8 to 14%. Another learned potential led DFT to a barrier over 0.1 eV lower in 2 of 27 (by 4 to 5%), and to such a deeper minimum in 1 of 28 (by 7% of its binding). Cells about twice as large moved 10 barriers by 0.05 eV on average (1.5% of their mean, but 45% of the smallest), and their binding energies by up to 7%, though the cases that depend most on the k-mesh weren't among them. In 4 cases VASP, on the same structures, differed by up to 0.02 eV in the barrier (at most 8%) and up to 0.13 eV in the binding energy (29% of that one).", "definitions": "A minimum counts if the guest has pulled none of the sheet's atoms from its place and lies within 3.3 Å of the defect's axis, or else only where no other was found. A landing is the lowest such one that an atom dropped from that side relaxed into, which can lie within the sheet, or at which the proposed paths stopped at over 2.1 Å from the middle on that side, if the way from there has the same top. A barrier is the path's top over that landing, so it leaves out the energy to get away again afterwards. The binding energy is the free atom's and the empty sheet's, less that of the deepest minimum that counts, which needn't lie on the path. A height is over the sheet's middle plane, as that lies about the atom. The solid metal is antiferromagnetic bcc Cr.", "empty_sheet": {"cell": "Nb16S30", "unstrained_lattice_constant_A": 3.332, "faces_are_alike": true, "widest_straight_channel_radius_to_the_nuclei_A": 1.89, "cell_moment_muB": {"rev-vdW-DF2": 0.0, "r²SCAN+rVV10": 1.86, "RPBE": 0.6}, "work_function_of_the_upper_face_eV": 6.1, "about": "This is the lowest form that was found from starts near the plain cut. One whose atoms have hopped to other sites could be lower.", "largest_move_as_the_opening_relaxed_A": 0.08}, "free_atom_moment_muB": {"rev-vdW-DF2": 6.0, "r²SCAN+rVV10": 6.0, "RPBE": 6.0}, "energies": {"barrier_from_above_eV": {"rev-vdW-DF2": 1.76, "r²SCAN+rVV10": 2.36, "RPBE": 2.01}, "binding_energy_eV": {"rev-vdW-DF2": 3.38, "r²SCAN+rVV10": 3.24, "RPBE": 2.75}, "top_over_the_free_atom_eV": {"rev-vdW-DF2": -1.62, "r²SCAN+rVV10": -0.87, "RPBE": -0.74}, "deepest_minimum_over_the_solid_metal_eV": {"rev-vdW-DF2": 0.96}, "top_over_the_solid_metal_eV": {"rev-vdW-DF2": 2.72}, "deepest_minimum_over_an_adatom_on_the_perfect_sheet_eV": {"rev-vdW-DF2": 0.65, "r²SCAN+rVV10": 0.17, "RPBE": 0.52}, "top_over_an_adatom_on_the_perfect_sheet_eV": {"rev-vdW-DF2": 2.41, "r²SCAN+rVV10": 2.53, "RPBE": 2.53}}, "agreement": {"barrier_from_above": "The 3 functionals span 0.60 eV (34% of rev-vdW-DF2's value), and agree on the sign.", "binding_energy": "The 3 functionals span 0.63 eV (19% of rev-vdW-DF2's value), and agree on the sign.", "top_over_the_free_atom": "The 3 functionals span 0.88 eV (54% of rev-vdW-DF2's value), and agree on the sign."}, "rates": {"about": "log₁₀ of the passages a second of an atom at the upper landing, by Arrhenius's law with an assumed, and not calculated, attempt frequency of 10¹³ per second. It leaves out getting away on the far side, and the atom's leaving by easier ways.", "at_100_C": {"rev-vdW-DF2": -10.8, "r²SCAN+rVV10": -18.9, "RPBE": -14.1, "spread_in_decades": 8.1}, "at_400_C": {"rev-vdW-DF2": -0.2, "r²SCAN+rVV10": -4.7, "RPBE": -2.0, "spread_in_decades": 4.5}}, "landing_from_above": {"height_A": 2.03, "nearest_neighbours_A": {"S": [2.31, 2.31], "Nb": [2.7, 2.71, 3.23]}, "guest_hirshfeld_moment_muB": 3.35, "guest_bader_charge_e": 0.6, "largest_move_of_a_sheet_atom_A": 0.1, "cell_moment_muB": {"rev-vdW-DF2": 2.56, "r²SCAN+rVV10": 1.06, "RPBE": 2.64}, "work_function_of_the_upper_face_eV": 5.73}, "top_of_the_path": {"height_A": 0.22, "nearest_neighbours_A": {"Nb": [2.35, 2.43, 2.63], "S": [2.43, 2.44, 2.45]}, "guest_hirshfeld_moment_muB": 2.04, "guest_bader_charge_e": 0.4, "largest_move_of_a_sheet_atom_A": 0.73, "cell_moment_muB": {"rev-vdW-DF2": 2.72, "r²SCAN+rVV10": 1.12, "RPBE": 3.05}, "work_function_of_the_upper_face_eV": 5.99, "energy_of_bending_the_sheet_alone_eV": 1.99}, "lower_minimum_with_an_atom_of_the_sheet_out_of_its_place": {"under_the_deepest_that_counts_eV": 0.11, "height_A": -1.13, "from_the_axis_A": 1.24, "nearest_neighbours_A": {"S": [2.22, 2.28, 2.46, 2.5, 2.5], "Nb": [2.54, 2.58, 2.62, 3.12]}, "sheet_bonds_opened": ["Nb–S from 2.49 to 4.39 Å", "Nb–S from 2.54 to 5.25 Å", "Nb–S from 2.53 to 4.91 Å", "Nb–S from 2.49 to 3.59 Å"], "sheet_bonds_made": ["Nb–S from 4.09 to 2.39 Å", "Nb–S from 4.10 to 2.66 Å", "Nb–S from 4.09 to 2.76 Å", "Nb–S from 4.09 to 2.47 Å", "Nb–S from 5.22 to 2.54 Å"]}, "path": {"about": "From above to below, in rev-vdW-DF2, without the finer mesh. Energies count from the landing from above, and the images' include the smearing's entropy.", "steps": [{"minimum_eV": 0.0, "height_A": 2.03, "nearest_neighbours_A": {"S": [2.31, 2.31], "Nb": [2.7, 2.71, 3.23]}}, {"hop": "climbed", "top_eV": 0.13, "images_height_A": [2.03, 1.99, 1.84, 1.72, 1.5], "images_eV": [0.0, 0.01, 0.11, 0.13, 0.08], "images_cell_moment_muB": [2.6, 2.8, 3.0, 2.7, 2.1]}, {"minimum_eV": 0.08, "height_A": 1.5, "nearest_neighbours_A": {"S": [2.3, 2.49, 2.58], "Nb": [2.41, 2.67, 3.08]}}, {"hop": "climbed", "top_eV": 1.77, "images_height_A": [1.5, 1.54, 0.97, 0.56, 0.68, 0.22, -0.0], "images_eV": [0.08, 0.17, 0.85, 1.34, 1.45, 1.78, 1.46], "images_cell_moment_muB": [2.1, 2.5, 1.8, 0.0, 0.0, 2.7, 2.5]}, {"minimum_eV": 1.44, "height_A": -0.0, "nearest_neighbours_A": {"S": [2.4, 2.4, 2.4, 2.4], "Nb": [2.45, 2.46, 2.49]}}, {"hop": "climbed", "top_eV": 1.77, "images_height_A": [-0.0, -0.23, -0.53, -0.68, -1.08, -1.46, -1.5], "images_eV": [1.46, 1.78, 1.33, 1.42, 0.65, 0.2, 0.08], "images_cell_moment_muB": [2.5, 2.6, 0.0, 0.0, 2.2, 2.5, 2.1], "its_dips_relaxed": [{"minimum_eV": 1.3, "height_A": -0.56, "nearest_neighbours_A": {"Nb": [2.25, 2.3, 2.79, 3.01], "S": [2.42, 2.54, 2.55]}}]}, {"minimum_eV": 0.08, "height_A": -1.5, "nearest_neighbours_A": {"S": [2.3, 2.49, 2.58], "Nb": [2.41, 2.67, 3.08]}}, {"hop": "a copy of another by symmetry", "top_eV": 0.13, "images_height_A": [-1.5, -1.72, -1.84, -1.99, -2.03], "images_eV": [0.08, 0.13, 0.11, 0.01, 0.0], "images_cell_moment_muB": [2.1, 2.7, 3.0, 2.8, 2.6]}, {"minimum_eV": 0.0, "height_A": -2.03, "nearest_neighbours_A": {"S": [2.31, 2.31], "Nb": [2.7, 2.71, 3.23]}}], "crosses_this_far_from_the_axis_A": 1.7, "higher_paths_tops_eV": [1.82, 1.99]}, "structures": {"about": "Cartesian positions in Å, from rev-vdW-DF2, of the guest and of 24 of the sheet's atoms about its way.", "cell": [[13.329, 0.0, 0.0], [-6.664, 11.543, 0.0], [0.0, 0.0, 17.0]], "empty": ["Nb -1.64 0.95 0.00", "Nb -3.34 3.89 0.00", "S -1.66 2.81 1.55", "S -1.66 2.81 -1.55", "Nb 1.71 -4.84 0.00", "Nb 0.00 -1.89 0.00", "S 1.60 -2.84 1.55", "S 1.60 -2.84 -1.55", "Nb 1.64 0.94 0.00", "S 3.26 0.03 1.55", "S 3.26 0.03 -1.55", "Nb -0.01 3.82 0.00", "S 1.65 2.81 1.55", "S 1.65 2.81 -1.55", "Nb 3.32 -1.92 0.00", "S -4.99 -2.88 1.56", "S -4.99 -2.88 -1.56", "Nb -5.04 0.94 0.00", "S -3.26 0.03 1.55", "S -3.26 0.03 -1.55", "Nb -1.69 -4.84 0.00", "Nb -3.31 -1.91 0.00", "S -1.61 -2.84 1.55", "S -1.61 -2.84 -1.55"], "landing_from_above": ["Cr -1.11 -0.65 2.02", "Nb -1.61 0.97 -0.09", "Nb -3.32 3.86 -0.01", "S -1.62 2.80 1.54", "S -1.65 2.87 -1.60", "Nb 1.67 -4.80 -0.01", "Nb 0.03 -1.88 -0.09", "S 1.62 -2.81 1.54", "S 1.66 -2.86 -1.60", "Nb 1.60 0.93 0.01", "S 3.24 0.01 1.56", "S 3.25 0.03 -1.55", "Nb 0.00 3.83 0.00", "S 1.63 2.81 1.55", "S 1.65 2.80 -1.54", "Nb 3.31 -1.90 0.00", "S -4.98 -2.88 1.58", "S -4.97 -2.87 -1.54", "Nb -5.04 0.96 -0.01", "S -3.28 0.05 1.61", "S -3.29 0.01 -1.55", "Nb -1.68 -4.86 -0.01", "Nb -3.32 -1.91 0.03", "S -1.60 -2.87 1.60", "S -1.63 -2.86 -1.55"], "top_of_the_path": ["Cr -1.29 -0.67 0.21", "Nb -1.92 1.60 0.18", "Nb -3.41 3.97 0.06", "S -1.66 3.18 1.86", "S -1.66 3.06 -1.62", "Nb 1.70 -4.89 -0.07", "Nb 0.25 -2.46 -0.33", "S 1.70 -2.89 1.51", "S 1.91 -2.98 -1.87", "Nb 1.54 0.91 0.02", "S 3.21 -0.01 1.52", "S 3.20 0.04 -1.55", "Nb 0.03 3.93 0.06", "S 1.62 2.77 1.58", "S 1.60 2.80 -1.51", "Nb 3.39 -1.94 -0.07", "S -5.07 -2.93 1.60", "S -5.07 -2.94 -1.59", "Nb -4.95 0.97 0.04", "S -3.19 -0.08 1.61", "S -3.00 -0.05 -1.42", "Nb -1.67 -4.84 -0.01", "Nb -3.50 -2.08 0.01", "S -1.56 -2.75 1.48", "S -1.74 -2.89 -1.66"]}, "run_times": ["relaxation with rev-vdW-DF2 in our DFT code (3 atoms): 11 s on 8 vCPUs (AMD EPYC).", "starting structures, relaxed by the learned potential PET-MAD-S 1.6 (46 atoms): 42 s on 4 vCPUs (AMD EPYC).", "rev-vdW-DF2 relaxations in our DFT code, with searches for lower electronic states, 26 runs (46 to 47 atoms): 75 to 1,109 s each on 16 vCPUs (AMD EPYC, AMD EPYC 9755, Intel Xeon).", "a search for resting places and paths, by the learned potential PET-MAD-S 1.6 (47 atoms): 613 s on 8 vCPUs (AMD EPYC).", "rev-vdW-DF2 climbing elastic band in our DFT code, with a search for lower electronic states at its top, 6 runs (47 atoms): 658 to 2,611 s each on 16 vCPUs (AMD EPYC, AMD EPYC 9755, Intel Xeon).", "single points in our DFT code, with searches for lower electronic states, by rev-vdW-DF2, r²SCAN+rVV10, RPBE, 6 runs (1 to 47 atoms): 72 to 2,351 s each on 16 vCPUs (AMD EPYC, AMD EPYC 9755, Intel Xeon).", "single points in our DFT code, with searches for lower electronic states, by rev-vdW-DF2 (46 atoms): 65 s on 16 vCPUs (AMD EPYC).", "rev-vdW-DF2 relaxation of the solid metal in our DFT code (2 atoms): 17 s on 8 vCPUs (AMD EPYC)."]}